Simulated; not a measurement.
{"formula": "V6RhSn", "space_group": "Pm-3", "property": "magnetic moments under pressure", "method": {"name": "r²SCAN, from cells of slightly less and more volume with the shape and atoms relaxed, at 0 K", "program": "dft", "known_error": "In our tests of r²SCAN on three strongly magnetic metals, the net moment's fall with pressure was within 12% of the measured one in two of them, but three times too small in YFe₂, and in 29 crystals whose d ln m/d ln V was 1 or more, another meta-GGA found no magnetic order in half, and typically differed by a factor of two in the rest."}, "notes": ["The values leave out spin–orbit coupling."], "caution": "The crystal's structure or ground state is in some doubt; see the notes after the results.", "structure": {"cell": {"a": 4.85}, "sites": [["V", "6f", 0.2388, 0, 0.5], ["Rh", "1a", 0, 0, 0], ["Sn", "1b", 0.5, 0.5, 0.5]], "relaxed_in": "r²SCAN", "starting_structure": "a calculated one from the Open Quantum Materials Database"}, "values": {"log_moment_slope_with_log_volume": 17.1, "hydrostatic_bulk_modulus_GPa": 160}, "ground_state": {"method": "r²SCAN", "program": "dft", "energy_above_hull_meV_per_atom": 75, "magnetic_order": "antiferromagnetic", "kind_of_order_is_decided_in_this_method": false}, "notes_on_the_results": {"notes": ["With 2% less and more volume (steps of 0.02 in ln V), and the shape and atoms relaxed, in the same magnetic order, the pressure changes by +3.36 and −3.03 GPa, which is a bulk modulus of 160 GPa.", "The integral of the spin density's size, which is 0.46 μB per atom, changes by −38.51% when squeezed and by +29.71% when stretched, so d ln m/d ln V is 17.06.", "The remaining notes are on the crystal's structure and ground state.", "The magnetic order is undecided, since the lowest states are too close to rank with confidence. DFT often gives a metal weak moments that the real one lacks, so this one's may not be real."]}, "run_times": {"this_property": ["r²SCAN relaxation in a fixed cell, 6 runs (8 atoms, 864 k-points, spin-polarised): from 17 s (1 step) to 51 s (3 steps) on 16 vCPUs (AMD EPYC), summing to 3.8 min."]}}